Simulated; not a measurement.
{"formula": "ZnP4", "space_group": "P4_12_12", "property": "point defect", "of": {"defect": "Ge on P's site", "site": ["P", "8b", 0.0748, 0.6813, 0.799]}, "method": {"name": "DD-RSH-CAM supercell at one k-point, with the atoms held where r²SCAN left them after a search in PBEsol, and corrected for its size", "program": "VASP 6.6.1, with our DFT code for the band gap and the permittivities, and pydefect 0.10.1 for the correction", "known_error": "Four deep acceptors' levels were 0.4 to 1.2 eV deeper than measured."}, "notes": ["Charges from +1 to −1 were calculated, in a supercell of 80 atoms whose images lie 10.0 Å apart. There, at one mean-value k-point, away from Γ, VASP relaxed nine defect structures with PBEsol, and then, with r²SCAN, the best at each charge that the defect held. A relaxation stops, often at its first step in the second functional, once it is predicted to gain under 4 meV more in the first or 8 meV in the second, and that gain is counted. One that runs out of steps may have up to 50 meV left. The size correction (after Kumagai and Oba) uses a static permittivity of 18 to 76 by axis. Of two sites it is on the one that is lowest at a charge of −1, by 0.37 eV in PBEsol. Its other charges were started only there, and on another site its levels may differ.", "Only the nearest neighbours are listed, so longer bonds may be left out.", "A shallow level's depth isn't the hybrid's own, since the model takes its mass and permittivity from the study in r²SCAN.", "The remaining notes are on the crystal's structure and ground state.", "The gap in r²SCAN is typically 20 to 30% too narrow, by our tests."], "caution": "Some of these results are doubtful; see the notes after them.", "values": {"host_band_gap_eV": 1.5, "stable_charges": [0, -1], "transition_levels": [{"charges": "0/-1", "above_valence_band_eV": 0.01, "below_conduction_band_eV": 1.49, "kind": "shallow acceptor"}]}, "structure": {"cell": {"a": 5.021, "c": 14.531}, "sites": [["Zn", "4a", 0.1969, 0.1969, 0], ["P", "8b", 0.0122, 0.8988, 0.1251], ["P", "8b", 0.0748, 0.6813, 0.799]], "relaxed_in": "r²SCAN", "starting_structure": "a calculated one from the Materials Project"}, "ground_state": {"method": "r²SCAN", "program": "our DFT code", "energy_above_hull_meV_per_atom": 49, "magnetic_order": "none"}, "notes_on_the_results": {"notes": ["VASP then ran DD-RSH-CAM on two of the defect's structures and on the perfect cell, with the atoms held. Those are the states that were stable in r²SCAN or might become so, and the hybrid hasn't tested any other charge. The valence-band top is the perfect cell's highest level, moved by r²SCAN's step from its k-point to the true top, and the gap of 1.5 eV is DD-RSH-CAM's by our DFT code. DD-RSH-CAM's share of exact exchange falls from 100% at short range to 8% at long range, which is the inverse of the crystal's electronic permittivity, and is half way between at 0.4 Å.", "As the Fermi level rises through the gap, the defect's charge goes from 0 to −1. (0/−1) is shallow: no deeper state of its hole was found, and a hydrogen-like model with a calculated band mass of 2 free-electron masses binds it by roughly 0.012 eV. No positive state was found to be stable in the gap.", "Counting from the valence-band top, the study from r²SCAN's energies, in HSE06's gap of 1.6 eV, has (0/−1) shallow, about 0.012 eV from the valence-band top by a hydrogen-like model.", "At a charge of −1, it has 3 P at 2.32 to 2.36 Å and 1 Zn at 2.53 Å, where P had 3 P at 2.18 to 2.24 Å.", "In DD-RSH-CAM some of the charge is in a band at a charge of 0, so that state is left out.", "These further numbers aren't settled. A state at a charge of 0 isn't counted, since some of the charge is in a band. If it is counted, then by DD-RSH-CAM's own states, at 0 and −1, (0/−1) lies 0.09 eV above the valence-band top. The energy of so spread a hole depends on the cell. At its one k-point, the perfect crystal's highest filled level lies 0.09 eV below the valence-band top, and the hole gains up to 0.13 eV by exchange with itself."]}, "run_times": {"this_property": ["Our DFT code, r²SCAN DFPT permittivity and Born charges with their ground state (20 atoms, 72 k-points, further k-points of its own for the field's response): 30 s on 16 vCPUs (AMD EPYC).", "Our DFT code, RPA@r²SCAN dielectric matrix at one q-point with its ground state (20 atoms, 4 k-points, 1,528 empty bands, 150 eV screening cutoff): 70 s on 16 vCPUs (AMD EPYC).", "Our DFT code, DD-RSH-CAM single point (20 atoms, 50 k-points): 2.0 min on 16 vCPUs (AMD EPYC).", "Our DFT code, DD-RSH-CAM's screened stand-in single point with band energies (20 atoms, 50 k-points, bands at 4 k-points): 3.5 min on 16 vCPUs (AMD EPYC).", "Our DFT code, r²SCAN single point (20 atoms, 32 k-points): 12 s on 4 vCPUs (AMD EPYC).", "Our DFT code, HSE06 single point with band energies (20 atoms, 50 k-points, bands at 4 k-points): 4.1 min on 16 vCPUs (AMD EPYC).", "Our DFT code, r²SCAN single point with band energies (20 atoms, 50 k-points, bands at 4 k-points): 13 s on 4 vCPUs (AMD EPYC).", "Our DFT code, r²SCAN DFPT Γ-point phonons, permittivity and Born charges with their ground state (20 atoms, 72 k-points, further k-points of its own for the field's response): 92 s on 16 vCPUs (AMD EPYC).", "Our DFT code, r²SCAN DFPT Γ-point phonons with their ground state (20 atoms, 256 k-points): 2.6 min on 16 vCPUs (AMD EPYC).", "pydefect, finite-size charge corrections, 9 runs: 2 to 4 s each on 4 vCPUs (AMD EPYC), summing to 29 s.", "Its runs, timed or not, include those on the perfect crystal, and the semilocal search for the defect's structures."]}}